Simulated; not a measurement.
{"formula": "VHSe", "space_group": "P2_1/m", "property": "band gap", "method": {"name": "HSE06, without phonons or spin–orbit coupling", "program": "dft", "known_error": "In our tests HSE06 closed several narrow gaps, of up to 0.3 eV, and an optical one of 0.75 eV. A zero can also be false where the real crystal has a lower symmetry."}, "notes": ["The calculation keeps the crystal's symmetry, so it could miss a gap that needs orbitals or charges to order, or atoms to pair."], "caution": "The crystal's structure or ground state is in some doubt; see the notes after the results.", "values": {"band_gap_eV": 0.0}, "structure": {"cell": {"a": 4.549, "b": 3.061, "c": 6.289, "beta": 101.74}, "sites": [["V", "2e", 0.24, 0.25, 0.001], ["H", "2e", 0.6381, 0.25, 0.1285], ["Se", "2e", 0.8159, 0.25, 0.7064]], "relaxed_in": "r²SCAN+rVV10", "starting_structure": "a calculated one from the Alexandria database"}, "ground_state": {"method": "r²SCAN+rVV10", "program": "dft", "energy_above_hull_meV_per_atom": 199, "band_gap_eV": 0.0, "magnetic_order": "none"}, "notes_on_the_results": {"notes": ["The bands touch, cross or nearly do, so any gap is under 0.05 eV.", "The band edges aren't followed once the gap has closed, so how far the bands overlap or have crossed is unknown.", "The remaining notes are on the crystal's structure and ground state.", "The ground state's bands, in r²SCAN+rVV10, touch or overlap only slightly, and that functional can close a real gap."]}, "run_times": {"this_property": ["HSE06 single point with band energies, 4 runs (6 atoms, 180 k-points): from 9 s (bands at 13 k-points) to 27 s (bands at 15 k-points) on 16 vCPUs, summing to 88 s.", "HSE06 single point (6 atoms, 180 k-points): 23 s on 16 vCPUs (Intel Xeon).", "Together these used 30 vCPU-minutes."]}}